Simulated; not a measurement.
{"formula": "TlMoH2Cl8", "space_group": "P-1", "property": "orbital make-up of the electronic states", "method": {"name": "r²SCAN+U+rVV10 (U = 2.7 eV on Mo), with Löwdin's projections of the states", "program": "our DFT code", "known_error": "In our tests on eleven compounds of Cr to Ni, VASP's U, which acts on other orbitals than our DFT code's, gave the d states 1 to 9 points more of the valence edge, in one made the lowest empty state another band's, and moved the d states' centre up by up to 0.4 eV and the anion's p down by up to 0.6 in the five where those were compared, while another choice of orbitals often changes a share by 10 to 60% of itself."}, "notes": ["Our DFT code projects the states on free atoms' orbitals, made orthogonal by Löwdin's method, and our own script averages over energy, so counts and shares are approximate.", "A shell's centre is the mean energy of the middle 80% of its filled states, over all its element's atoms, and its marks are the means around their 10% and 90% points. Its count includes its share of the bonds, so a formally empty shell has one too.", "Energies are from the valence-band top, and states are counted down to −12 eV, or −17 for Tl 6s, Tl 6p, Mo 4d and Cl 3p. A shell may have gaps between its marks, so its centre is a mean and needn't be a level. Weight in a distant band can pull a mark far out, and the centre too.", "The U lowers the filled states of the shell that it acts on and raises the empty ones, so these figures depend on its size.", "The shares of the highest filled and the lowest empty state are means over any states that are degenerate with them. Those within 0.3 eV can differ, since a flatter band nearby can outweigh that state.", "The rest of the states lies in shells that aren't named, such as most elements' outer s, or in no orbital, as between the atoms. Most metals' empty p shells aren't projected on, so their neighbours' counts and shares take in part of that weight.", "These states are calculated without spin–orbit coupling, which would split Tl 6p.", "The remaining notes are on the crystal's structure and ground state.", "r²SCAN+U+rVV10 can choose the wrong magnetic order, or give one to a crystal that really has none."], "caution": "The crystal's structure or ground state is in some doubt; see the notes after the results.", "values": {"filled_shells": {"Tl 6s": {"electrons_per_atom": 2.0, "centre_eV": -3.2, "lower_mark_eV": -4.7, "upper_mark_eV": -1.0}, "Tl 6p": {"electrons_per_atom": 0.7, "centre_eV": null, "lower_mark_eV": null, "upper_mark_eV": -1.4}, "Mo 4d": {"electrons_per_atom": 4.4, "centre_eV": null, "lower_mark_eV": null, "upper_mark_eV": -1.4}, "H 1s": {"electrons_per_atom": 0.4, "centre_eV": -5.53, "lower_mark_eV": -6.0, "upper_mark_eV": -4.7}, "Cl 3p": {"electrons_per_atom": 5.3, "centre_eV": -2.21, "lower_mark_eV": -4.6, "upper_mark_eV": -0.9}}, "shares_within_0.3_eV_of_the_valence_band_top_percent": {"Cl 3p": 66, "Mo 4d": 31, "Tl 6p": 1, "the rest": 1}, "shares_within_0.3_eV_of_the_conduction_band_bottom_percent": {"Mo 4d": 60, "Cl 3p": 35, "Tl 6p": 2, "the rest": 2}, "shares_of_the_highest_filled_state_percent": {"Cl 3p": 69, "Mo 4d": 30, "the rest": 1}, "shares_of_the_lowest_empty_state_percent": {"Mo 4d": 64, "Cl 3p": 28, "Tl 6p": 7, "the rest": 1}, "other_spins_edge_below_the_valence_band_top_eV": 0.6, "other_spins_edge_above_the_conduction_band_bottom_eV": 0.76, "top_and_bottom_have_opposite_spins": false}, "structure": {"cell": {"a": 6.265, "b": 5.984, "c": 7.616, "alpha": 77, "beta": 84.68, "gamma": 79.66}, "sites": [["Tl", "1a", 0, 0, 0], ["Mo", "1g", 0, 0.5, 0.5], ["H", "2i", 0.4073, 0.3785, 0.1905], ["Cl", "2i", 0.2037, 0.1345, 0.5583], ["Cl", "2i", 0.3033, 0.6512, 0.3368], ["Cl", "2i", 0.1091, 0.5588, 0.7714], ["Cl", "2i", 0.4518, 0.2037, 0.1082]], "relaxed_in": "r²SCAN+U+rVV10 (U = 2.7 eV on Mo)", "starting_structure": "a calculated one from the Alexandria database"}, "ground_state": {"method": "r²SCAN+U+rVV10", "program": "our DFT code", "energy_above_hull_meV_per_atom": 73, "magnetic_order": "ferromagnetic"}, "notes_on_the_results": {"notes": ["Part of Tl 6p lies far down, among the s bands, which pull its lower mark down to −15.1 eV, and can pull its centre too, which comes out at −5.55 eV, so neither is given as a value.", "Part of Mo 4d lies far down, among the s bands, which pull its lower mark down to −9.4 eV, and can pull its centre too, which comes out at −3.89 eV, so neither is given as a value.", "The remaining notes are on the crystal's structure and ground state.", "The crystal's relaxation moved far from the starting structure.", "The crystal's strongest bonds, judged by their lengths, formed chains before its relaxation, and now form a three-dimensional network.", "The electrons with a U may settle in several states, and this is the lowest that a search found in this cell.", "The gap in r²SCAN+U+rVV10 may be too narrow, but a U on Mo or W can also open a gap in a crystal that is really a metal."]}, "run_times": {"this_property": ["Our DFT code, r²SCAN+U+rVV10 single point with density of states (12 atoms, 100 k-points, 720-point k-mesh for the density of states, spin-polarised): 2.4 min on 16 vCPUs (Intel Xeon)."]}}